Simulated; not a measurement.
{"title": "The residual resistivity of MoSi2 (C11b) with Mo on sites of Si, 3.2 for each 100 of all its sites, which is 5% of its Si sites", "composition, at.%": {"Mo": 36.5, "Si": 63.5}, "the perfect crystal": "MoSi2 (C11b), I4/mmm (139)", "series": ["The residual resistivity of MoSi2 (C11b) with Mo on sites of Si", "The residual resistivity of MoSi2 (C11b) with defects, about 3 for each 100 of all the crystal's sites", "The residual resistivity of silicides with the other element on sites of Si, about 3 for each 100 of all the crystal's sites"], "method": "The Kubo–Greenwood formula, summed by our own script on the levels and velocities of plane-wave PAW DFT in VASP 6.6.1, in PBEsol, r²SCAN and LDA, all on structures that PBEsol relaxed at 400 eV on 2×2×2 k-points. Each method has one self-consistent run on each cell, on 8 other inequivalent k-points, at 400 eV, with a Gaussian smearing of 0.1 eV and the PBE PAW datasets Si and Mo. The moments are collinear and began parallel, but were free to turn over, and no other magnetic order was tried. Each spin's resistivity is fitted alone, and the two are combined in parallel, as if no spin flipped. PBEsol comes first, since r²SCAN tends to overestimate metals' moments. Since weak moments are easily lost, each run's charge first settled without spin, and moments of 1.2 μB on each Mo then had 20 steps of plain mixing, before Pulay's. The atoms' relaxation had no spin. The perfect crystal was run without spin. A periodic cell conducts perfectly by itself, so each one's conductivity, as a mean over directions, was summed with an added scattering rate η of 0.1 to 0.5 eV (a Lorentzian's half width), and fitted to 1/(ρ + aη) + cη. The result is the cells' mean ρ, and the extrapolation is our own. The atoms are at rest, so it leaves out phonons, as well as grain boundaries, surfaces, spin–orbit coupling and localisation beyond the cell.", "structures found by": "Three supercells of different shapes each had 63 Mo and 126 Si sites. In each, 6 random Si atoms were replaced by Mo. Each cell was shaken and relaxed on the learned potential PET-MAD, and PBEsol then relaxed its atoms and its cell. The disorder is frozen in, and wasn't annealed. We didn't calculate whether the crystal would hold so much, or would hold it in this form, so a real film may instead have other defects, clusters or a second phase.", "our tests": "We compared about 680 of our results with about 3 defects for each 100 sites, in PBEsol, with the dilute limit by another method and program, which they needn't match exactly. In hosts with ample carriers, about 530 defects with no spin gave a median of 0.99 times that limit, with four fifths between 0.78 and 1.22 times, and all between 0.3 and 2.5. Another 70 weak scatterers, whose limit is under 5 µΩ·cm, gave 0.8 to 2.3 times, and 34 that were run with spin 0.2 to 1.9. In semimetals and other hosts with few carriers, 46 gave 0.1 to 3.3 times. That leaves out the cases that we call unresolved and ten whose guests lay in another place, and no larger amount was compared. The functionals share these errors, so their spread is no bound on them.", "lab check": "This method narrowly passed its lab check on crystals. r²SCAN (or PBEsol, for three with moments) was off by a factor of 1.32 on average, where our limit for passing is 1.35, against the measured residual resistivities of 21 crystals with 2 to 26% of vacancies or solutes. It gave 0.6 to 1.3 times the measured value, but 3.5 times for one nitride whose perfect crystal is unstable. It put in the right order all ten pairs that differ only in amount, and whose measured values differ by over 20%. None had interstitials or exchanged atoms, and none was of NiAl, TiN, Ru, Mo, Rh or Ir.", "doubts": ["Its moments began parallel, and its electrons' spins never flip. Unaligned moments or spin–orbit coupling could raise the value. r²SCAN tends to overestimate metals' moments.", "Some of these results are doubtful; see the notes after them."], "results": {"PBEsol": {"the residual resistivity, in µΩ·cm": 384, "the same from each cell alone, µΩ·cm": [384, 438, 331], "the same from η of 0.2 to 0.6 eV, µΩ·cm": 399, "the same for each spin alone, along the starting moments and against them, as a mean over the cells with spin, µΩ·cm": [770, 770], "the same for the perfect crystal, which should give zero, µΩ·cm": 3.2, "states at the Fermi level, per eV and atom": 0.24, "the perfect crystal's states there": 0.081, "mean and largest size of an atom's moment, μB": [0.0, 0.0], "each cell's net moment and the sum of its atoms' moments' sizes, μB": [[0.0, 0.0], [0.0, 0.0], [0.0, 0.0]]}, "r²SCAN": {"the residual resistivity, in µΩ·cm": 416, "the same from each cell alone, µΩ·cm": [437, 473, 339], "the same from η of 0.2 to 0.6 eV, µΩ·cm": 436, "the same for each spin alone, along the starting moments and against them, as a mean over the cells with spin, µΩ·cm": [840, 820], "the same for the perfect crystal, which should give zero, µΩ·cm": 3.7, "states at the Fermi level, per eV and atom": 0.2, "the perfect crystal's states there": 0.068, "mean and largest size of an atom's moment, μB": [0.0, 0.35], "each cell's net moment and the sum of its atoms' moments' sizes, μB": [[0.0, 0.0], [1.1, 1.2]]}, "LDA": {"the residual resistivity, in µΩ·cm": 379, "the same from each cell alone, µΩ·cm": [378, 432, 328], "the same from η of 0.2 to 0.6 eV, µΩ·cm": 393, "the same for each spin alone, along the starting moments and against them, as a mean over the cells with spin, µΩ·cm": [760, 760], "the same for the perfect crystal, which should give zero, µΩ·cm": 3.1, "states at the Fermi level, per eV and atom": 0.24, "the perfect crystal's states there": 0.082, "mean and largest size of an atom's moment, μB": [0.0, 0.0], "each cell's net moment and the sum of its atoms' moments' sizes, μB": [[0.0, 0.0], [0.0, 0.0], [0.0, 0.0]]}}, "the methods' range, as % of their mean": 9, "the resistivity over the number of defects for each 100 of all the sites, µΩ·cm": {"PBEsol": 120, "r²SCAN": 130, "LDA": 120}, "each element's rough share of the states at the Fermi level within the atoms' spheres, in PBEsol, %": {"Mo": 86, "Si": 14}, "the relaxed cells, in PBEsol": {"density, g/cm³": 6.52, "the perfect crystal's density, g/cm³": 6.35, "swelling over the perfect crystal with as many sites, % by volume (unsure by 0.5 points or more)": 1.4, "the largest principal strain of any cell against the perfect crystal, at equal volumes, % (unsure by up to 2 points)": 0.6, "rms move of the atoms from their sites, Å": 0.09, "shortest and typical distance from an atom of the first element to the nearest of the second, Å": {"Mo–Mo": [2.28, 3.1], "Mo–Si": [2.41, 2.58], "Si–Si": [2.5, 2.59]}}, "the first cell": {"vectors, Å": [[-11.227, 4.797, 3.923], [6.42, 9.565, 7.893], [1.578, 7.985, -11.834]], "atoms, Å": [["Si", 1.6, 7.99, -9.18], ["Si", 1.59, 7.98, -6.59], ["Si", -1.62, 11.16, -9.2], ["Si", -1.57, 11.2, -6.63], ["Si", -1.62, 4.78, -1.32], ["Si", -1.61, 4.78, 1.29], ["Si", -0.01, 6.37, -5.26], ["Si", -0.01, 6.37, -2.67], ["Si", 0.02, 3.21, 2.64], ["Si", 1.6, 11.2, -6.59], ["Si", 1.59, 4.8, -1.33], ["Si", 1.64, 4.81, 1.31], ["Si", -6.44, 12.79, -5.24], ["Si", -6.46, 12.81, -2.65], ["Si", -6.41, 6.39, 2.64], ["Si", -6.4, 6.42, 5.25], ["Si", -4.81, 7.96, -1.32], ["Si", -4.82, 7.98, 1.29], ["Si", -3.23, 9.57, -2.62], ["Si", -3.23, 12.77, -5.27], ["Si", -3.23, 12.8, -2.63], ["Si", -3.22, 6.38, 2.63], ["Si", -3.22, 6.39, 5.24], ["Si", -1.63, 7.97, -1.32], ["Si", -1.64, 7.98, 1.27], ["Si", -0.03, 9.57, -5.27], ["Si", -0.02, 9.59, -2.66], ["Si", -0.02, 12.77, -5.25], ["Si", -0.01, 12.78, -2.64], ["Si", -0.06, 6.37, 2.61], ["Si", 1.53, 14.32, -6.58], ["Si", 1.54, 8.02, -1.36], ["Si", 1.45, 8.02, 1.24], ["Si", 3.18, 9.61, -5.25], ["Si", 3.17, 9.6, -2.68], ["Si", 3.26, 12.86, -5.29], ["Si", 3.18, 12.78, -2.67], ["Si", 3.18, 6.51, 2.73], ["Si", -8.04, 11.18, -1.33], ["Si", -8.05, 11.19, 1.25], ["Si", -6.41, 15.96, -5.23], ["Si", -6.43, 16.02, -2.66], ["Si", -6.44, 9.57, 2.61], ["Si", -4.84, 11.19, -1.31], ["Si", -4.84, 11.18, 1.26], ["Si", -4.85, 8.02, 6.57], ["Si", -3.22, 15.96, -2.64], ["Si", -3.22, 9.56, 2.6], ["Si", -3.19, 9.54, 5.23], ["Si", -1.64, 11.19, -1.31], ["Si", -1.65, 11.18, 1.27], ["Si", -0.04, 15.94, -5.24], ["Si", -0.01, 15.93, -2.63], ["Si", -0.08, 9.63, 2.6], ["Si", -0.08, 9.6, 5.27], ["Si", 1.58, 11.18, -1.31], ["Si", 1.64, 11.09, 1.32], ["Si", 3.04, 15.96, -5.21], ["Si", 3.2, 15.95, -2.64], ["Si", 3.21, 9.56, 5.19], ["Si", 4.76, 11.2, -1.35], ["Si", 4.71, 11.13, 1.29], ["Si", 6.6, 15.95, -5.17], ["Si", 6.42, 15.95, -2.62], ["Si", -6.46, 12.82, 2.54], ["Si", -6.22, 12.7, 5.18], ["Si", -4.84, 14.39, -1.32], ["Si", -4.84, 14.39, 1.24], ["Si", -4.88, 17.64, -1.34], ["Si", -4.82, 17.56, 1.27], ["Si", -4.66, 11.03, 6.59], ["Si", -3.12, 19.09, -2.58], ["Si", -3.21, 12.78, 2.64], ["Si", -1.62, 14.36, -1.3], ["Si", -1.62, 14.37, 1.28], ["Si", -1.6, 17.51, -1.27], ["Si", -1.6, 17.53, 1.31], ["Si", -1.66, 11.18, 6.58], ["Si", -0.03, 19.07, -2.58], ["Si", -0.01, 12.75, 2.59], ["Si", -0.09, 12.66, 5.13], ["Si", 1.59, 14.35, -1.3], ["Si", 1.6, 14.33, 1.28], ["Si", 1.6, 17.53, -1.29], ["Si", 1.6, 17.52, 1.29], ["Si", 1.62, 11.17, 6.57], ["Si", 3.22, 19.1, -2.63], ["Si", 3.19, 12.72, 2.63], ["Si", 3.22, 12.77, 5.22], ["Si", 4.8, 14.34, -1.31], ["Si", 4.81, 14.33, 1.29], ["Si", 4.82, 17.53, -1.31], ["Si", -1.61, 7.95, -6.61], ["Si", 4.83, 11.15, 6.59], ["Si", 0.0, 9.56, -10.53], ["Si", 6.42, 12.76, 2.63], ["Si", 0.01, 3.19, -2.64], ["Si", -4.87, 14.58, 6.62], ["Si", -4.68, 14.39, 9.23], ["Si", -3.22, 15.97, 2.59], ["Si", -3.17, 15.93, 5.22], ["Si", -1.56, 20.74, -1.25], ["Si", -8.02, 11.18, -6.58], ["Si", -1.54, 14.33, 6.6], ["Si", -8.01, 4.81, 1.35], ["Si", -0.01, 15.94, 2.62], ["Si", 0.0, 15.98, 5.21], ["Si", -4.82, 11.17, -9.16], ["Si", -4.87, 11.21, -6.61], ["Si", -4.79, 4.79, 1.3], ["Si", -3.21, 6.37, -5.27], ["Si", -3.26, 6.31, -2.63], ["Si", -3.21, 19.14, 2.64], ["Si", -9.63, 9.57, -2.67], ["Si", -9.61, 6.41, 2.65], ["Si", -9.61, 6.41, 5.25], ["Si", -8.02, 7.99, -1.32], ["Si", -8.04, 8.01, 1.29], ["Si", -6.41, 9.57, -5.26], ["Si", -6.44, 9.58, -2.64], ["Mo", -9.61, 12.79, -7.88], ["Mo", -3.19, 3.18, 0.0], ["Mo", -1.59, 4.78, -3.96], ["Mo", 0.0, 6.38, -7.89], ["Mo", 0.01, 3.19, 0.0], ["Mo", -9.63, 9.58, -0.04], ["Mo", -6.42, 12.8, -7.86], ["Mo", -6.42, 6.41, 0.0], ["Mo", -4.81, 7.99, -3.96], ["Mo", -3.21, 9.57, -7.87], ["Mo", -3.22, 9.68, -5.25], ["Mo", -4.8, 4.8, 3.92], ["Mo", -3.22, 6.37, -0.02], ["Mo", -1.63, 7.97, -3.96], ["Mo", 0.0, 9.57, -7.91], ["Mo", -1.61, 4.78, 3.93], ["Mo", -0.01, 6.38, -0.01], ["Mo", 1.57, 7.98, -3.97], ["Mo", 3.19, 9.6, -7.88], ["Mo", 1.59, 4.82, 3.93], ["Mo", 3.14, 6.45, -0.11], ["Mo", 3.27, 6.93, 5.22], ["Mo", -8.02, 11.18, -3.95], ["Mo", -8.02, 7.98, 3.92], ["Mo", -6.43, 9.57, -0.01], ["Mo", -6.6, 9.82, 5.26], ["Mo", -4.84, 11.19, -3.93], ["Mo", -4.81, 7.97, 3.93], ["Mo", -3.23, 9.57, -0.03], ["Mo", -1.62, 11.18, -3.93], ["Mo", -1.66, 7.97, 3.92], ["Mo", -0.07, 9.59, -0.04], ["Mo", 1.57, 11.19, -3.96], ["Mo", 1.33, 8.0, 3.94], ["Mo", 3.18, 9.56, -0.06], ["Mo", 3.3, 9.07, 2.64], ["Mo", 4.78, 11.19, -3.96], ["Mo", -6.03, 12.76, 7.9], ["Mo", -6.44, 12.78, -0.05], ["Mo", -4.83, 14.35, -3.94], ["Mo", -4.8, 17.59, -3.93], ["Mo", -4.8, 11.12, 3.87], ["Mo", -3.23, 12.77, -0.01], ["Mo", -3.54, 12.98, 5.38], ["Mo", -1.63, 14.34, -3.95], ["Mo", -1.58, 17.49, -3.91], ["Mo", -1.65, 11.17, 3.94], ["Mo", -0.02, 12.75, -0.01], ["Mo", 1.55, 14.36, -3.93], ["Mo", 1.58, 17.56, -3.94], ["Mo", 1.57, 11.14, 3.93], ["Mo", 3.19, 12.76, -0.01], ["Mo", 4.81, 14.38, -3.91], ["Mo", 3.24, 9.56, 7.86], ["Mo", 4.82, 11.18, 3.97], ["Mo", -4.81, 17.53, 3.93], ["Mo", -4.87, 14.43, 3.78], ["Mo", -3.21, 15.96, -0.02], ["Mo", -3.06, 12.74, 7.99], ["Mo", -1.61, 14.37, 3.9], ["Mo", 0.0, 15.94, 0.0], ["Mo", -0.01, 12.68, 8.01], ["Mo", 1.58, 14.34, 3.9], ["Mo", -5.06, 4.56, -1.33], ["Mo", 3.21, 15.93, -0.01], ["Mo", -3.17, 19.14, 0.04], ["Mo", -3.17, 15.99, 7.9], ["Mo", -1.59, 17.54, 3.93], ["Mo", -0.01, 19.12, 0.02]]}, "notes_on_the_results": {"doubts": ["Above about 300 µΩ·cm, localisation and the functionals' too small gaps matter, so the true value may be far higher.", "The perfect crystal has few or slow carriers, which so few k-points sample poorly, so with few or weak defects the value may be off severalfold."]}, "run_times": ["relaxations with the learned potential PET-MAD, and not DFT, 4 runs (189 atoms): 28 to 90 s each on 4 vCPUs (AMD EPYC, Intel Xeon).", "PBEsol relaxation, in VASP, 7 runs (189 atoms): 218 to 3,361 s each on 32 vCPUs (AMD EPYC, Intel Xeon).", "r²SCAN single point with optical matrix elements, in VASP, 6 runs (189 atoms): 730 to 6,650 s each on 32 vCPUs (AMD EPYC, Intel Xeon).", "PBEsol single point with optical matrix elements, in VASP, 6 runs (189 atoms): 649 to 4,530 s each on 32 vCPUs (AMD EPYC, Intel Xeon).", "LDA single point with optical matrix elements, in VASP, 6 runs (189 atoms): 639 to 5,726 s each on 32 vCPUs (AMD EPYC)."]}